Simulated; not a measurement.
{"formula": "GdPdAl", "space_group": "P-62m", "property": "plasma frequency and Fermi velocity", "method": {"name": "r²SCAN", "program": "The DFT code and BoltzTraP2 26.3.1", "known_error": "In our tests on 28 metals, its plasma frequencies missed the measured ones by 13% in the median and were mostly too high, most of all in the magnets Fe and FeSn, at 1.7 and 2.6 times the measured."}, "notes": ["BoltzTraP2 interpolated the bands from 640 irreducible k-points. The sums over the Fermi surface are at 300 K, without spin–orbit coupling. The plasma frequency is Drude's, unscreened. All electrons are taken to have one mean free path λ, which isn't calculated. Correlations that make electrons heavier are left out.", "These are the figures of the magnetic order that is given, and can change much with that order.", "The remaining notes are on the crystal's structure and ground state.", "A real form can lie above another if it is made at high pressure or temperature. DFT can also misrank two forms, as r²SCAN puts rutile above anatase, and hcp Co above bcc.", "r²SCAN can choose the wrong magnetic order in a metal."], "caution": "The crystal's structure or ground state is in some doubt; see the notes after the results.", "values": {"plasma_frequency_eV": 3.46, "rms_fermi_velocity_1e5_m_per_s": 4.06, "resistivity_times_mean_free_path_1e-16_ohm_m2": 17.8, "lowest_plasma_frequency_eV": 2.75, "highest_plasma_frequency_eV": 4.56, "resistivity_times_mean_free_path_along_best_axis_1e-16_ohm_m2": 10.4, "resistivity_times_mean_free_path_along_worst_axis_1e-16_ohm_m2": 27.7, "spin_polarisation_of_current_percent": 8}, "structure": {"cell": {"a": 7.095, "c": 4.165}, "sites": [["Gd", "3f", 0.4177, 0, 0], ["Pd", "1a", 0, 0, 0], ["Pd", "2d", "1/3", "2/3", 0.5], ["Al", "3g", 0.768, 0, 0.5]], "relaxed_in": "r²SCAN", "starting_structure": "a calculated one from the Materials Project"}, "ground_state": {"method": "r²SCAN", "program": "dft", "energy_above_hull_meV_per_atom": 11, "magnetic_order": "ferromagnetic", "kind_of_order_is_decided_in_this_method": false}, "notes_on_the_results": {"notes": ["The plasma frequency is 2.75 eV in the ab plane and 4.56 along c, with a root mean square of 3.46.", "The resistivity times λ is 27.7 × 10⁻¹⁶ Ω m² in the ab plane and 10.4 along c, with a harmonic mean of 17.8.", "The mean plasma frequency is 2.55 eV for the majority spin and 2.34 eV for the minority spin, which add in squares. In these sums the two spins have 0.29 and 0.27 states per eV and atom, with root-mean-square velocities of 4.14 and 3.96 × 10⁵ m/s. With one relaxation time, the current's spin polarisation is 8%, in favour of the majority spin.", "The remaining notes are on the crystal's structure and ground state.", "The crystal lies 11 meV per atom above another structure of this formula, one built by analogy with a form of TbPdAl, in space group Pnma.", "The magnetic order is undecided, since the lowest states are too close to rank with confidence."]}, "run_times": {"this_property": ["r²SCAN single point with band energies, 8 runs (9 atoms, 576 k-points, spin-polarised): from 25 s (bands at 48 k-points) to 69 s (bands at 320 k-points) on 16 vCPUs (AMD EPYC), summing to 6.2 min.", "BoltzTraP2, band interpolation and Boltzmann transport, 4 runs (9 atoms, 12 bands): from 8 s (48 irreducible k-points) to 15 s (640 irreducible k-points) on 4 vCPUs (AMD EPYC), summing to 45 s.", "Together these used 1.7 vCPU-hours."]}}